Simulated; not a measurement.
{"series": "Te in Si", "what_changes": "the dopant's concentration, and with it the shape of its ordered array", "about": "These values are gathered from the members' own records, and the series may have further members that aren't given here. A pair of members is compared in the methods that have both. The methods disagree on it if two put it in opposite orders, each by more than any stated margin, and it's otherwise too close to tell if one is within that margin. Signs are counted likewise. A percentage is null where the mean size is within the margin. Agreement between methods doesn't show that they're right.", "quantities": [{"quantity": "free electrons for each dopant, with holes negative", "methods_and_checks": ["Plane-wave PAW calculations in VASP 6.6.1 (our patched build) of ordered supercells with the undoped lattice, on r²SCAN's structures (with rVV10 in a layered host), with no spin–orbit coupling. Our own script unfolds their bands onto the host's."], "members": [{"member": "0.463% of the Si sites (2.3×10²⁰ cm⁻³)", "note": "In r²SCAN, TASK and LAK its carriers are neither clearly free nor clearly bound. In TASK and LAK a band edge isn't well defined."}, {"member": "0.781% of the Si sites (3.9×10²⁰ cm⁻³)", "HSE06": 2.0, "r²SCAN": 2.0, "TASK": 2.0, "LAK": 2.0}, {"member": "1.56% of the Si sites (7.7×10²⁰ cm⁻³)", "note": "In r²SCAN it mixes so much with the band that its mass is rough.", "HSE06": 2.0, "r²SCAN": 2.0, "TASK": 2.0, "LAK": 2.0}, {"member": "1.85% of the Si sites (9.2×10²⁰ cm⁻³)", "note": "In TASK and LAK it mixes so much with the band that its mass is rough.", "HSE06": 2.0, "r²SCAN": 2.0, "TASK": 2.0, "LAK": 2.0}, {"member": "3.12% of the Si sites (1.5×10²¹ cm⁻³)", "note": "In HSE06, r²SCAN, TASK and LAK it mixes so much with the band that its mass is rough.", "HSE06": 2.0, "r²SCAN": 2.0, "TASK": 2.0, "LAK": 2.0}], "agreement": {"margin": 0.15, "all methods": {"on_each_member's_sign": {"agree": 4, "disagree": 0}, "on_each_pair's_order": {"agree": 0, "disagree": 0, "too_close_to_tell": 6}}, "r²SCAN against HSE06": {"on_each_member's_sign": {"agree": 4, "disagree": 0}, "on_each_pair's_order": {"agree": 0, "disagree": 0, "too_close_to_tell": 6}, "mean_difference": 0.0, "mean_absolute_difference_as_percent_of_the_mean_size": 0.0, "mean_absolute_difference_in_changes_between_members_as_percent_of_their_mean_size": null}, "TASK against HSE06": {"on_each_member's_sign": {"agree": 4, "disagree": 0}, "on_each_pair's_order": {"agree": 0, "disagree": 0, "too_close_to_tell": 6}, "mean_difference": 0.0, "mean_absolute_difference_as_percent_of_the_mean_size": 0.0, "mean_absolute_difference_in_changes_between_members_as_percent_of_their_mean_size": null}, "LAK against HSE06": {"on_each_member's_sign": {"agree": 4, "disagree": 0}, "on_each_pair's_order": {"agree": 0, "disagree": 0, "too_close_to_tell": 6}, "mean_difference": 0.0, "mean_absolute_difference_as_percent_of_the_mean_size": 0.0, "mean_absolute_difference_in_changes_between_members_as_percent_of_their_mean_size": null}}}, {"quantity": "the change in the gap between the host's band edges, at the undoped lattice, in eV", "methods_and_checks": ["Plane-wave PAW calculations in VASP 6.6.1 (our patched build) of ordered supercells with the undoped lattice, on r²SCAN's structures (with rVV10 in a layered host), with no spin–orbit coupling. Our own script unfolds their bands onto the host's. None of these functionals has the carriers' dynamical screening, which narrows a real doped crystal's gap, and only the hybrid has part of their exchange. The gap's narrowing by carriers missed our check: for Si in β-Ga₂O₃ and Zn in GaAs, HSE06 gave only about 12% of that inferred from measurements, and the meta-GGAs about 5%. For 11 isovalent dopants in tetrahedral hosts and In₂O₃, HSE06's change of gap, with the lattice free, always had the measured sign, and a median error of 0.02 eV, or 18% (15 to 34% in the meta-GGAs). It missed our check on the differences between one host's dopants. The array's shape matters. For 147 dopants in two shapes of cell, scaled to one concentration, r²SCAN's change of gap differed by a median of 0.012 eV (28% of it), and for one in ten by over 0.04 eV, or more than its own size. The edges are the host's own, at Γ and at 0.83 of the way from Γ to X, and each is the mean of any states that the dopant splits, at one k-point of the cell. Its own states, a split-off one or another valley may lie further into the gap."], "members": [{"member": "0.463% of the Si sites (2.3×10²⁰ cm⁻³)", "note": "In r²SCAN, TASK and LAK its carriers are neither clearly free nor clearly bound. In TASK and LAK a band edge isn't well defined.", "r²SCAN": -0.048}, {"member": "0.781% of the Si sites (3.9×10²⁰ cm⁻³)", "HSE06": -0.102, "r²SCAN": -0.068, "TASK": -0.098, "LAK": -0.086}, {"member": "1.56% of the Si sites (7.7×10²⁰ cm⁻³)", "note": "In r²SCAN it mixes so much with the band that its mass is rough.", "HSE06": -0.133, "r²SCAN": -0.082, "TASK": -0.127, "LAK": -0.109}, {"member": "1.85% of the Si sites (9.2×10²⁰ cm⁻³)", "note": "In TASK and LAK it mixes so much with the band that its mass is rough.", "HSE06": -0.108, "r²SCAN": -0.058, "TASK": -0.102, "LAK": -0.087}, {"member": "3.12% of the Si sites (1.5×10²¹ cm⁻³)", "note": "In HSE06, r²SCAN, TASK and LAK it mixes so much with the band that its mass is rough.", "HSE06": -0.225, "r²SCAN": -0.13, "TASK": -0.208, "LAK": -0.172}], "agreement": {"margin": 0.01, "all methods": {"on_each_member's_sign": {"agree": 4, "disagree": 0}, "on_each_pair's_order": {"agree": 5, "disagree": 0, "too_close_to_tell": 1}}, "HSE06 against r²SCAN": {"on_each_member's_sign": {"agree": 4, "disagree": 0}, "on_each_pair's_order": {"agree": 5, "disagree": 0, "too_close_to_tell": 1}, "mean_difference": -0.0575, "mean_absolute_difference_as_percent_of_the_mean_size": 68.0, "mean_absolute_difference_in_changes_between_members_as_percent_of_their_mean_size": 80.0}, "TASK against r²SCAN": {"on_each_member's_sign": {"agree": 4, "disagree": 0}, "on_each_pair's_order": {"agree": 5, "disagree": 0, "too_close_to_tell": 1}, "mean_difference": -0.0492, "mean_absolute_difference_as_percent_of_the_mean_size": 58.3, "mean_absolute_difference_in_changes_between_members_as_percent_of_their_mean_size": 63.0}, "LAK against r²SCAN": {"on_each_member's_sign": {"agree": 4, "disagree": 0}, "on_each_pair's_order": {"agree": 5, "disagree": 0, "too_close_to_tell": 1}, "mean_difference": -0.029, "mean_absolute_difference_as_percent_of_the_mean_size": 34.3, "mean_absolute_difference_in_changes_between_members_as_percent_of_their_mean_size": 32.2}}}, {"quantity": "the change in the gap once the lattice is free, in eV", "methods_and_checks": ["Plane-wave PAW calculations in VASP 6.6.1 (our patched build) of ordered supercells with the undoped lattice, on r²SCAN's structures (with rVV10 in a layered host), with no spin–orbit coupling. Our own script unfolds their bands onto the host's. None of these functionals has the carriers' dynamical screening, which narrows a real doped crystal's gap, and only the hybrid has part of their exchange. The gap's narrowing by carriers missed our check: for Si in β-Ga₂O₃ and Zn in GaAs, HSE06 gave only about 12% of that inferred from measurements, and the meta-GGAs about 5%. For 11 isovalent dopants in tetrahedral hosts and In₂O₃, HSE06's change of gap, with the lattice free, always had the measured sign, and a median error of 0.02 eV, or 18% (15 to 34% in the meta-GGAs). It missed our check on the differences between one host's dopants. The array's shape matters. For 147 dopants in two shapes of cell, scaled to one concentration, r²SCAN's change of gap differed by a median of 0.012 eV (28% of it), and for one in ten by over 0.04 eV, or more than its own size. The edges are the host's own, at Γ and at 0.83 of the way from Γ to X, and each is the mean of any states that the dopant splits, at one k-point of the cell. Its own states, a split-off one or another valley may lie further into the gap. To that is added the undoped host's change of gap, in r²SCAN, under the strain that would free the doped cell."], "members": [{"member": "0.463% of the Si sites (2.3×10²⁰ cm⁻³)", "note": "In r²SCAN, TASK and LAK its carriers are neither clearly free nor clearly bound. In TASK and LAK a band edge isn't well defined.", "r²SCAN": -0.044}, {"member": "0.781% of the Si sites (3.9×10²⁰ cm⁻³)", "HSE06": -0.095, "r²SCAN": -0.061, "TASK": -0.091, "LAK": -0.079}, {"member": "1.56% of the Si sites (7.7×10²⁰ cm⁻³)", "note": "In r²SCAN it mixes so much with the band that its mass is rough.", "HSE06": -0.119, "r²SCAN": -0.069, "TASK": -0.114, "LAK": -0.096}, {"member": "1.85% of the Si sites (9.2×10²⁰ cm⁻³)", "note": "In TASK and LAK it mixes so much with the band that its mass is rough.", "HSE06": -0.092, "r²SCAN": -0.042, "TASK": -0.086, "LAK": -0.072}, {"member": "3.12% of the Si sites (1.5×10²¹ cm⁻³)", "note": "In HSE06, r²SCAN, TASK and LAK it mixes so much with the band that its mass is rough.", "HSE06": -0.198, "r²SCAN": -0.104, "TASK": -0.182, "LAK": -0.146}], "agreement": {"margin": 0.01, "all methods": {"on_each_member's_sign": {"agree": 4, "disagree": 0}, "on_each_pair's_order": {"agree": 4, "disagree": 0, "too_close_to_tell": 2}}, "HSE06 against r²SCAN": {"on_each_member's_sign": {"agree": 4, "disagree": 0}, "on_each_pair's_order": {"agree": 4, "disagree": 0, "too_close_to_tell": 2}, "mean_difference": -0.057, "mean_absolute_difference_as_percent_of_the_mean_size": 82.6, "mean_absolute_difference_in_changes_between_members_as_percent_of_their_mean_size": 92.8}, "TASK against r²SCAN": {"on_each_member's_sign": {"agree": 4, "disagree": 0}, "on_each_pair's_order": {"agree": 4, "disagree": 0, "too_close_to_tell": 2}, "mean_difference": -0.0492, "mean_absolute_difference_as_percent_of_the_mean_size": 71.4, "mean_absolute_difference_in_changes_between_members_as_percent_of_their_mean_size": 74.7}, "LAK against r²SCAN": {"on_each_member's_sign": {"agree": 4, "disagree": 0}, "on_each_pair's_order": {"agree": 4, "disagree": 0, "too_close_to_tell": 2}, "mean_difference": -0.0292, "mean_absolute_difference_as_percent_of_the_mean_size": 42.4, "mean_absolute_difference_in_changes_between_members_as_percent_of_their_mean_size": 38.7}}}, {"quantity": "the lattice's mean linear strain over the dopants' density, in Å³", "methods_and_checks": ["r²SCAN in VASP 6.6.1 (our patched build): the stress of an ordered supercell, relaxed at the undoped lattice, over the host's stiffness. Against measured lattices, for 17 dopants in Si, Ge, diamond, GaAs, GaSb and two oxides, the median error in the strain over the dopants' density was 0.25 Å³, or 9%, with every sign right, which passed our check. In those oxides, Nb's in SrTiO₃ was 1% too large, and Sn's in In₂O₃ 37% too small. It has no layered host."], "members": [{"member": "0.463% of the Si sites (2.3×10²⁰ cm⁻³)", "note": "In r²SCAN, TASK and LAK its carriers are neither clearly free nor clearly bound. In TASK and LAK a band edge isn't well defined.", "r²SCAN": 3.39}, {"member": "0.781% of the Si sites (3.9×10²⁰ cm⁻³)", "r²SCAN": 3.33}, {"member": "1.56% of the Si sites (7.7×10²⁰ cm⁻³)", "note": "In r²SCAN it mixes so much with the band that its mass is rough.", "r²SCAN": 3.36}, {"member": "1.85% of the Si sites (9.2×10²⁰ cm⁻³)", "note": "In TASK and LAK it mixes so much with the band that its mass is rough.", "r²SCAN": 3.31}, {"member": "3.12% of the Si sites (1.5×10²¹ cm⁻³)", "note": "In HSE06, r²SCAN, TASK and LAK it mixes so much with the band that its mass is rough.", "r²SCAN": 3.36}]}, {"quantity": "the Fermi level's depth into the conduction band, in eV", "methods_and_checks": ["Plane-wave PAW calculations in VASP 6.6.1 (our patched build) of ordered supercells with the undoped lattice, on r²SCAN's structures (with rVV10 in a layered host), with no spin–orbit coupling. Our own script unfolds their bands onto the host's. The rise of the absorption edge, or of the Fermi level over the valence edge, missed our check: for 10 donors in oxides and GaN, HSE06's was always above the measured one, by a median of 0.24 eV, or 82%, and the meta-GGAs' by 0.23 to 0.29 eV. It had the right order in 39 of the 41 pairs of one lab's samples that differ by over 0.05 eV. Between two shapes of cell, for 120 donors and acceptors in r²SCAN, the dopant's effect on the Fermi level differed by a median of 0.006 eV (2% of its depth), and for one in ten by over 0.04 eV (9%). Its effect on the mass differed by under 4% of the mass for nine in ten."], "members": [{"member": "1.56% of the Si sites (7.7×10²⁰ cm⁻³)", "note": "In r²SCAN it mixes so much with the band that its mass is rough.", "r²SCAN": 0.318}, {"member": "1.85% of the Si sites (9.2×10²⁰ cm⁻³)", "note": "In TASK and LAK it mixes so much with the band that its mass is rough.", "HSE06": 0.377, "r²SCAN": 0.353, "TASK": 0.368, "LAK": 0.341}, {"member": "3.12% of the Si sites (1.5×10²¹ cm⁻³)", "note": "In HSE06, r²SCAN, TASK and LAK it mixes so much with the band that its mass is rough.", "HSE06": 0.56, "r²SCAN": 0.526, "TASK": 0.565, "LAK": 0.51}], "agreement": {"margin": 0.03, "all methods": {"on_each_member's_sign": {"agree": 2, "disagree": 0}, "on_each_pair's_order": {"agree": 1, "disagree": 0}}, "HSE06 against r²SCAN": {"on_each_member's_sign": {"agree": 2, "disagree": 0}, "on_each_pair's_order": {"agree": 1, "disagree": 0}, "mean_difference": 0.029, "mean_absolute_difference_as_percent_of_the_mean_size": 6.6, "mean_absolute_difference_in_changes_between_members_as_percent_of_their_mean_size": 5.8}, "TASK against r²SCAN": {"on_each_member's_sign": {"agree": 2, "disagree": 0}, "on_each_pair's_order": {"agree": 1, "disagree": 0}, "mean_difference": 0.027, "mean_absolute_difference_as_percent_of_the_mean_size": 6.1, "mean_absolute_difference_in_changes_between_members_as_percent_of_their_mean_size": 13.9}, "LAK against r²SCAN": {"on_each_member's_sign": {"agree": 2, "disagree": 0}, "on_each_pair's_order": {"agree": 1, "disagree": 0}, "mean_difference": -0.014, "mean_absolute_difference_as_percent_of_the_mean_size": 3.2, "mean_absolute_difference_in_changes_between_members_as_percent_of_their_mean_size": 2.3}}}, {"quantity": "the electrons' optical mass, in free electron masses", "methods_and_checks": ["Plane-wave PAW calculations in VASP 6.6.1 (our patched build) of ordered supercells with the undoped lattice, on r²SCAN's structures (with rVV10 in a layered host), with no spin–orbit coupling. Our own script unfolds their bands onto the host's. The masses missed our check against measured plasma energies: for 10 pairs of host and dopant, HSE06's median error was 32%, and the meta-GGAs' 19 to 34%. In HSE06, Mo in In₂O₃ got no mass, and counts as a miss. P in Ge was within 1%, Sn in In₂O₃ about 10% too light, C in GaAs 45% too heavy, and Nb in SrTiO₃ 65% too light. Two labs' masses for Al in ZnO themselves differ by a factor of 1.8. Between two shapes of cell, for 120 donors and acceptors in r²SCAN, the dopant's effect on the Fermi level differed by a median of 0.006 eV (2% of its depth), and for one in ten by over 0.04 eV (9%). Its effect on the mass differed by under 4% of the mass for nine in ten."], "members": [{"member": "1.56% of the Si sites (7.7×10²⁰ cm⁻³)", "note": "In r²SCAN it mixes so much with the band that its mass is rough.", "r²SCAN": 0.381}, {"member": "1.85% of the Si sites (9.2×10²⁰ cm⁻³)", "note": "In TASK and LAK it mixes so much with the band that its mass is rough.", "HSE06": 0.39, "r²SCAN": 0.406, "TASK": 0.412, "LAK": 0.447}, {"member": "3.12% of the Si sites (1.5×10²¹ cm⁻³)", "note": "In HSE06, r²SCAN, TASK and LAK it mixes so much with the band that its mass is rough.", "HSE06": 0.359, "r²SCAN": 0.38, "TASK": 0.371, "LAK": 0.405}], "agreement": {"margin": 0.03, "all methods": {"on_each_member's_sign": {"agree": 2, "disagree": 0}, "on_each_pair's_order": {"agree": 0, "disagree": 0, "too_close_to_tell": 1}}, "HSE06 against r²SCAN": {"on_each_member's_sign": {"agree": 2, "disagree": 0}, "on_each_pair's_order": {"agree": 0, "disagree": 0, "too_close_to_tell": 1}, "mean_difference": -0.0185, "mean_absolute_difference_as_percent_of_the_mean_size": 4.7, "mean_absolute_difference_in_changes_between_members_as_percent_of_their_mean_size": null}, "TASK against r²SCAN": {"on_each_member's_sign": {"agree": 2, "disagree": 0}, "on_each_pair's_order": {"agree": 0, "disagree": 0, "too_close_to_tell": 1}, "mean_difference": -0.0015, "mean_absolute_difference_as_percent_of_the_mean_size": 1.9, "mean_absolute_difference_in_changes_between_members_as_percent_of_their_mean_size": null}, "LAK against r²SCAN": {"on_each_member's_sign": {"agree": 2, "disagree": 0}, "on_each_pair's_order": {"agree": 0, "disagree": 0, "too_close_to_tell": 1}, "mean_difference": 0.033, "mean_absolute_difference_as_percent_of_the_mean_size": 8.4, "mean_absolute_difference_in_changes_between_members_as_percent_of_their_mean_size": null}}}, {"quantity": "the electrons' optical mass over that of the undoped host's rigid bands with as many, less one, in %", "methods_and_checks": ["Plane-wave PAW calculations in VASP 6.6.1 (our patched build) of ordered supercells with the undoped lattice, on r²SCAN's structures (with rVV10 in a layered host), with no spin–orbit coupling. Our own script unfolds their bands onto the host's. Between two shapes of cell, for 120 donors and acceptors in r²SCAN, the dopant's effect on the Fermi level differed by a median of 0.006 eV (2% of its depth), and for one in ten by over 0.04 eV (9%). Its effect on the mass differed by under 4% of the mass for nine in ten."], "members": [{"member": "1.56% of the Si sites (7.7×10²⁰ cm⁻³)", "note": "In r²SCAN it mixes so much with the band that its mass is rough.", "r²SCAN": 4.0}, {"member": "1.85% of the Si sites (9.2×10²⁰ cm⁻³)", "note": "In TASK and LAK it mixes so much with the band that its mass is rough.", "HSE06": 9.0, "r²SCAN": 10.0, "TASK": 15.0, "LAK": 15.0}, {"member": "3.12% of the Si sites (1.5×10²¹ cm⁻³)", "note": "In HSE06, r²SCAN, TASK and LAK it mixes so much with the band that its mass is rough.", "HSE06": 0.0, "r²SCAN": 3.0, "TASK": 3.0, "LAK": 4.0}], "agreement": {"margin": 8.0, "all methods": {"on_each_member's_sign": {"agree": 1, "disagree": 0, "too_close_to_tell": 1}, "on_each_pair's_order": {"agree": 0, "disagree": 0, "too_close_to_tell": 1}}, "HSE06 against r²SCAN": {"on_each_member's_sign": {"agree": 1, "disagree": 0, "too_close_to_tell": 1}, "on_each_pair's_order": {"agree": 0, "disagree": 0, "too_close_to_tell": 1}, "mean_difference": -2.0, "mean_absolute_difference_as_percent_of_the_mean_size": null, "mean_absolute_difference_in_changes_between_members_as_percent_of_their_mean_size": null}, "TASK against r²SCAN": {"on_each_member's_sign": {"agree": 1, "disagree": 0, "too_close_to_tell": 1}, "on_each_pair's_order": {"agree": 0, "disagree": 0, "too_close_to_tell": 1}, "mean_difference": 2.5, "mean_absolute_difference_as_percent_of_the_mean_size": null, "mean_absolute_difference_in_changes_between_members_as_percent_of_their_mean_size": null}, "LAK against r²SCAN": {"on_each_member's_sign": {"agree": 1, "disagree": 0, "too_close_to_tell": 1}, "on_each_pair's_order": {"agree": 0, "disagree": 0, "too_close_to_tell": 1}, "mean_difference": 3.0, "mean_absolute_difference_as_percent_of_the_mean_size": null, "mean_absolute_difference_in_changes_between_members_as_percent_of_their_mean_size": null}}}]}